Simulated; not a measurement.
{"formula": "Na4Al3Si3O12Cl", "space_group": "P-43n", "property": "lattice thermal conductivity", "of": {"temperature_K": 600}, "method": {"name": "the phonons' Boltzmann equation with three-phonon, four-phonon and isotope scattering, and wave-like tunnelling between branches, on forces from r²SCAN", "program": "The DFT code, phono3py 4.13 and FourPhonon 1.3, with our own scripts for the force constants", "known_error": "In our test of r²SCAN near 300 K on 7 crystals with such strongly damped phonons, it was typically a factor of 1.4 from the measured value, and mostly too low."}, "notes": ["The conductivity is a mean over directions, for the perfect lattice as it is at 0 K, whether or not that survives to this temperature.", "The force constants were fitted to the forces in 32 randomly displaced supercells, with Born charges found by perturbation theory with r²SCAN.", "The strongest bonds set the cubic forces' share, which says little of a loosely held atom.", "The carriers' medians are weighted by the heat that each mode carries, and that of the free path needn't be the product of the other two. These medians follow whichever modes still carry the heat, so more scattering can raise them.", "Branches are counted from the lowest at each wavevector.", "The phonons' mesh has 125 wavevectors, and a listed mode's share of the heat is that of all its equivalent wavevectors together. The modes nearest Γ also stand for the longer waves that the mesh misses, so their shares, and those of the lowest frequencies, depend on the mesh. The four-phonon rates are sampled at random, so the lifetime and share of a mode that is scattered mostly that way can be far off.", "Tunnelling between branches is in the conductivity, and is left out of the shares of the heat and of the medians.", "Wavevectors q are in the reciprocal axes of the conventional cell.", "The remaining notes are on the crystal's structure and ground state.", "The gap in r²SCAN is typically 20 to 30% too narrow, by our tests."], "caution": "Some of these results are doubtful; see the notes after them.", "values": {"conductivity_W_per_m_K": 2.7, "isotopically_pure_conductivity_W_per_m_K": 2.7, "conductivity_in_100_nm_grains_W_per_m_K": 2.1, "frequency_below_which_heat_is_carried_in_100_nm_grains_cm-1": {"50%": 56, "90%": 321}, "percent_of_heat_by_the_lowest_three_branches_in_100_nm_grains": 69, "lattice_thermal_diffusivity_mm2_per_s": 1.1, "isochoric_heat_capacity_MJ_per_m3_K": 2.41, "heat_carriers": {"median_free_path_nm": 41, "median_speed_km_per_s": 3.2, "median_lifetime_ps": 8.0, "percent_of_heat_capacity_that_carries_half_the_heat": 0.33}, "frequency_below_which_heat_is_carried_cm-1": {"50%": 45, "90%": 187}, "percent_of_heat_by_frequency_cm-1": {"0 to 50": 57, "50 to 100": 25, "100 to 150": 7, "150 to 200": 1, "200 to 250": 1, "250 to 300": 1, "300 to 350": 1, "350 to 400": 1, "400 to 450": 1, "over 450": 5}, "percent_of_heat_by_branch": {"1": 35, "2": 27, "3": 16, "4": 1, "5": 1, "6": 0, "7 to 138": 20}, "modes_that_carry_the_most_heat": [{"branch": 1, "at": "q = (1/5, 1/5, 0)", "equivalent_wavevectors": 12, "frequency_cm-1": 34, "speed_km_per_s": 3.1, "lifetime_ps": 31, "percent_of_heat": 14.8}, {"branch": 2, "at": "q = (1/5, 0, 0)", "equivalent_wavevectors": 6, "frequency_cm-1": 29, "speed_km_per_s": 3.8, "lifetime_ps": 23, "percent_of_heat": 9.3}, {"branch": 1, "at": "q = (1/5, 0, 0)", "equivalent_wavevectors": 6, "frequency_cm-1": 29, "speed_km_per_s": 3.8, "lifetime_ps": 23, "percent_of_heat": 9.3}, {"branch": 3, "at": "q = (1/5, 0, 0)", "equivalent_wavevectors": 6, "frequency_cm-1": 47, "speed_km_per_s": 6.2, "lifetime_ps": 8.2, "percent_of_heat": 8.8}, {"branch": 2, "at": "q = (1/5, 1/5, 0)", "equivalent_wavevectors": 12, "frequency_cm-1": 40, "speed_km_per_s": 3.2, "lifetime_ps": 14, "percent_of_heat": 7.2}, {"branch": 3, "at": "q = (1/5, 1/5, 0)", "equivalent_wavevectors": 12, "frequency_cm-1": 69, "speed_km_per_s": 5.8, "lifetime_ps": 3.1, "percent_of_heat": 5.0}, {"branch": 1, "at": "q = (1/5, 1/5, 1/5)", "equivalent_wavevectors": 8, "frequency_cm-1": 44, "speed_km_per_s": 3.2, "lifetime_ps": 13, "percent_of_heat": 3.7}, {"branch": 2, "at": "q = (1/5, 1/5, 1/5)", "equivalent_wavevectors": 8, "frequency_cm-1": 44, "speed_km_per_s": 3.2, "lifetime_ps": 13, "percent_of_heat": 3.7}], "heat_capacity_weighted_anharmonic_linewidth_percent_of_frequency": 5.2, "cubic_forces_at_classical_thermal_displacements_percent_of_harmonic": 20, "four_phonon_percent_of_heat_carrying_phonons_scattering": 16, "tunnelling_percent_of_conductivity": 29}, "structure": {"cell": {"a": 8.867}, "sites": [["Na", "8e", 0.1771, 0.1771, 0.1771], ["Al", "6c", 0.25, 0.5, 0], ["Si", "6d", 0.25, 0, 0.5], ["O", "24i", 0.0641, 0.3612, 0.649], ["Cl", "2a", 0, 0, 0]], "relaxed_in": "r²SCAN", "starting_structure": "a measured one from the Crystallography Open Database"}, "ground_state": {"method": "r²SCAN", "program": "dft", "energy_above_hull_meV_per_atom": 0, "magnetic_order": "none"}, "notes_on_the_results": {"notes": ["The conductivity would be 15% higher without four-phonon scattering, and unchanged in the relaxation-time approximation.", "Our own correction for the longest sound waves, which phono3py's mesh samples poorly, gives 16% of the conductivity.", "The grains' walls are taken to scatter every phonon. The conductivity in grains includes 0.78 W/(m K) of tunnelling, which was calculated again with the walls' scattering added to the modes' widths.", "Tunnelling isn't calculated again for the mean values without four-phonon scattering and with one isotope of each element, but is held at 0.78 W/(m K).", "By the fitted force constants, the lowest optical mode at Γ is 79 cm⁻¹, with 55% of its kinetic energy on Cl and 35% on Na; and the lowest mode of the waves that double the cell, at M, is 58 cm⁻¹, with 30% of its kinetic energy on O, 29% on Cl, 24% on Na and 10% on Si. A mode can be low because its atoms are heavy, so these shares needn't show which atom is held most loosely.", "At 600 K its phonons are strongly damped. Heat then also shifts their frequencies, which is left out, and can change the value by a third or more.", "A separate calculation of its harmonic spectrum, by frozen waves, found no imaginary mode at its own wavevectors.", "The remaining notes are on the crystal's structure and ground state.", "Learned potentials relaxed some other structures of this formula and put them higher, and DFT didn't calculate them, so one may still be lower."]}, "run_times": {"this_property": ["Drawing of randomly displaced supercells: 3 s on 4 vCPUs (AMD EPYC).", "r²SCAN single point, 36 runs: from 11 s (138 atoms, 2 k-points) to 43 s (230 atoms, 4 k-points) on 16 vCPUs (AMD EPYC), summing to 11 min.", "r²SCAN DFPT permittivity and Born charges with their ground state (46 atoms, 3×3×3 k-mesh, further k-points of its own for the field's response): 26 s on 16 vCPUs (AMD EPYC).", "phono3py and FourPhonon, phonon Boltzmann transport with three-phonon scattering and randomly sampled four-phonon processes, after a fit of force constants to given forces (46 atoms, 125 three-phonon q-points): 2.8 min on 16 vCPUs (AMD EPYC).", "Together these used 3.9 vCPU-hours."]}}